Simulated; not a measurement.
{"formula": "Zr2AsN", "space_group": "P6_3/mmc", "property": "Bader charges", "method": {"name": "r²SCAN, with Bader's analysis of the density", "program": "our DFT code", "known_error": "In our tests on over 100 crystals, our DFT code's and VASP's mean charges of an element differed by 0.01 e in the median, and by about 0.3 e at most, in perchlorates, where our DFT code's match a calculation with all the electrons."}, "notes": ["A Bader charge is not an oxidation state: in a salt it's usually smaller, and in an alloy it also counts how the atoms share the space.", "Our own script averages the atoms' charges, and gives any maximum of the density on a bond between two like atoms of a non-metal or metalloid to those atoms.", "Electrons between the atoms, as in an electride, count as an atom's unless the density has a maximum there."], "structure": {"cell": {"a": 3.454, "c": 12.274}, "sites": [["Zr", "4f", "1/3", "2/3", 0.5976], ["As", "2c", "1/3", "2/3", 0.25], ["N", "2a", 0, 0, 0]], "relaxed_in": "r²SCAN", "starting_structure": "a calculated one from the Open Quantum Materials Database"}, "values": {"mean_charges_e": {"Zr": 1.73, "As": -1.5, "N": -1.97}, "mean_basin_volumes_Å3": {"Zr": 13.1, "As": 23.7, "N": 13.5}}, "ground_state": {"method": "r²SCAN", "program": "our DFT code", "energy_above_hull_meV_per_atom": 106, "magnetic_order": "none"}, "run_times": {"this_property": ["Our DFT code, r²SCAN single point with Bader charges (8 atoms, 784 k-points): 23 s on 4 vCPUs (Intel Xeon)."]}}